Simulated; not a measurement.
{"formula": "La2W2O9", "space_group": "P-1", "property": "point defect", "of": {"defect": "W on La's site", "site": ["La", "2i", 0.124, 0.4123, 0.2708]}, "method": {"name": "r²SCAN supercell at one k-point, searched from several starting structures in PBEsol, relaxed in VASP, given its energies by single points in our DFT code, corrected for its size, and set against HSE06's band edges", "program": "VASP 6.6.1 for the supercells' structures, with our DFT code for their energies, our DFT code for the band edges and the permittivity, our DFT code for the search for higher spins, and pydefect 0.10.1 for the correction", "known_error": "This sort of defect wasn't checked systematically, but donors' levels deeper than 0.1 eV were 0.4 eV from measured ones on average, and anion vacancies' 0.6 eV; formation energies were 0.5 eV off for Schottky and Frenkel pairs, nearly all in halides, and a like calculation of neutral oxygen vacancies was 0.8 eV off. All those tests but the oxygen vacancies' had VASP's energies for the supercells, and not our DFT code's. For those energies the cells weren't relaxed again in our DFT code, which would usually change the energies only slightly. A capture's relaxation and emission peak are more sensitive to that."}, "notes": ["Where W has a partly filled d or f shell, its levels are less sure, since r²SCAN misplaces such a shell.", "The remaining notes are on the crystal's structure and ground state.", "In a wide-gap oxide of Ti, V, Nb, Ta, Mo or W, the gap in r²SCAN is typically 0 to 15% below the measured edge of absorption, by our tests."], "caution": "Some of these results are doubtful; see the notes after them.", "values": {"host_band_gap_eV": 4.49, "stable_charges": null, "transition_levels": [{"charges": "+3/+2", "above_valence_band_eV": 3.36, "below_conduction_band_eV": 1.13}, {"charges": "+2/+1", "above_valence_band_eV": null, "below_conduction_band_eV": null}, {"charges": "+1/-1", "above_valence_band_eV": null, "below_conduction_band_eV": null}, {"charges": "-1/-2", "above_valence_band_eV": 3.99, "below_conduction_band_eV": 0.5}], "formation_energy_with_fermi_level_at_valence_band_top_eV": {"+3": -7.43, "+2": -4.06, "+1": null, "0": null, "-1": 7.62, "-2": 11.61, "-3": 16.2}, "formation_energy_with_fermi_level_in_mid_gap_eV": -0.69, "growth_for_these_energies": {"favours_the_defect": "most", "chemical_potentials_from_elements_at_0_K_eV": {"W": -0.06, "La": -5.6}, "in_equilibrium_with": ["solid WO₂ from the Materials Project", "solid W₁₈O₄₉ from the Materials Project"]}, "opposite_growth": {"chemical_potentials_from_elements_at_0_K_eV": {"W": -6.65, "La": -8.11}, "in_equilibrium_with": ["O₂ gas at 1000 K and 1 bar", "solid La₂WO₆ from the Materials Project"], "adds_to_formation_energy_eV": 4.09}, "unpaired_electrons": {"+3": 0, "+2": 1, "+1": null, "-1": null, "-2": 1}, "capture_of_a_carrier": {"charge_before": 2, "captures": "hole", "zero_phonon_line_eV": 3.36, "relaxation_energy_eV": 1.07, "mean_phonon_energy_meV": 75, "huang_rhys_factor": 14.4, "classical_barrier_to_nonradiative_capture_eV": 1.22, "emission_peak_if_radiative_eV": 2.29, "emission_width_at_300_K_eV": 0.71}}, "structure": {"cell": {"a": 7.048, "b": 7.292, "c": 7.304, "alpha": 70.42, "beta": 83.41, "gamma": 84.98}, "sites": [["La", "2i", 0.124, 0.4123, 0.2708], ["La", "2i", 0.3427, 0.8486, 0.742], ["W", "2i", 0.2219, 0.9385, 0.2711], ["W", "2i", 0.3435, 0.3543, 0.7971], ["O", "2i", 0.0091, 0.0955, 0.2288], ["O", "2i", 0.1581, 0.7459, 0.4909], ["O", "2i", 0.1545, 0.354, 0.65], ["O", "2i", 0.1818, 0.5282, 0.9038], ["O", "2i", 0.2275, 0.8181, 0.0887], ["O", "2i", 0.3127, 0.0899, 0.4166], ["O", "2i", 0.3564, 0.1973, 0.0544], ["O", "2i", 0.4786, 0.4649, 0.292], ["O", "2i", 0.4873, 0.1542, 0.7233]], "relaxed_in": "r²SCAN", "starting_structure": "a measured one from the Crystallography Open Database"}, "ground_state": {"method": "r²SCAN", "program": "our DFT code", "energy_above_hull_meV_per_atom": 0, "magnetic_order": "none"}, "notes_on_the_results": {"notes": ["Charges from +3 to −3 were calculated, in a supercell of 78 atoms whose images lie 9.7 Å apart. There, at one mean-value k-point, away from Γ, VASP relaxed 30 defect structures with PBEsol, and then, with r²SCAN, the best at each charge that the defect held. A relaxation stops, often at its first step in the second functional, once it is predicted to gain under 4 meV more in the first or 8 meV in the second, and that gain is counted. One that runs out of steps may have up to 50 meV left. The size correction (after Kumagai and Oba) uses a static permittivity of 15 to 39 by axis. Of two sites it is on the one that is lowest at a charge of +3, by 0.16 eV in PBEsol. Its other charges were started only there, and on another site its levels may differ.", "Aligned by the mean electrostatic potential, HSE06's valence-band top lies 0.69 eV below r²SCAN's, and its conduction-band bottom 0.41 eV above r²SCAN's, whose gap is 3.39 eV with the supercell's settings. These values leave out spin–orbit coupling, which narrows the ground state's gap by 0.02 eV. Unless it is said below, a deep level stays put while those edges move, so its depth changes by that edge's shift.", "The formation energies and levels are from single points in our DFT code with r²SCAN, at the same k-point, on the structures that VASP relaxed: the perfect cell's and the defect's at charges of +3, +2, +1, 0, −1, −2 and −3. The elements' energies are our DFT code's too, as the chemical potentials are. The structures, the spins, the orbitals that decide which states count and the relaxation that follows a capture are VASP's. So are r²SCAN's own gap and band edges above, and the energy by which the perfect crystal traps a carrier, which therefore compares only roughly with the energies here.", "At a charge of +3, it has 5 O at 1.69 to 1.99 Å, where La had 10 O at 2.52 to 2.93 Å (of which 5 O are now 3.19 to 4.38 Å away), and lies 1.2 Å off the site, and one O atom has moved 2.2 Å towards the defect's site. At a charge of +2, with one unpaired electron and 73% of the atoms' spin on one W, it has 5 O at 1.70 to 2.02 Å, where La had 10 O at 2.52 to 2.93 Å (of which 5 O are now 3.16 to 4.31 Å away), and lies 1.1 Å off the site, and one O atom has moved 2.1 Å towards the defect's site. At a charge of −1, it has 5 O at 1.96 to 2.22 Å and 1 W at 2.38 Å, where La had 10 O at 2.52 to 2.93 Å (of which 6 O are now 3.45 to 4.66 Å away), and lies 1.7 Å off the site. At a charge of −2, with one unpaired electron and 66% of the atoms' spin on one W, it has 5 O at 1.99 to 2.20 Å and 1 W at 2.40 Å, where La had 10 O at 2.52 to 2.93 Å (of which 6 O are now 3.45 to 4.62 Å away), and lies 1.7 Å off the site.", "At a charge of −3 it or the atoms near it can rearrange, but the best such structure that was found seems to miss being stable by 0.11 eV (which isn't settled) where it comes nearest: it has 5 O at 2.03 to 2.17 Å, where La had 10 O at 2.52 to 2.93 Å (of which 5 O are now 3.50 to 3.91 Å away), and lies 1.2 Å off the site, and one O atom has moved 0.7 Å away from the defect's site.", "Where a closed shell's last filled and first empty orbitals lay close in energy and were at least partly localised, our DFT code relaxed it in r²SCAN both without spin and as a triplet. For the charge of +1, where they lay 0.29 eV apart, the triplet lies 0.10 eV higher than the closed shell once the spread carriers have moved with the band edges (0.31 eV lower before). So the spin at +1 is unsure in r²SCAN. For the charge of −1, where they lay 0.87 eV apart, the triplet was then relaxed in VASP too, and there it lies 0.10 eV higher than the closed shell. So the spin at −1 is unsure in r²SCAN. For the charge of −3, where they lay 0.26 eV apart, the triplet puts an electron into the conduction band, and so isn't counted as a state of the defect; its total energy is 0.10 eV lower than the closed shell's. With the true, wider gap the defect might hold such a triplet, so the spin at −3 is unsure in r²SCAN. No state with opposed spins and no net moment was sought.", "For the charge of +1 the higher spin is passed over only for how its spread carriers are counted. With the true, wider gap the defect might hold them otherwise than in r²SCAN, and that spin might then be the lower. So the energy at a charge of +1 turns on that, and isn't settled. That leaves the list of stable charges and the level (+2/−1) unsettled.", "At a charge of +2 the defect can capture a hole from the valence-band top, which frees 3.36 eV. The atoms then move, by 3.0 amu^½ Å in mass-weighted distance, and give 1.07 eV to phonons, so the emission peaks at 2.29 eV. Of that relaxation, 0.44 eV is the correction for the cell's size, mostly for the ions' polarisation beyond it. The motion and its forces are only those within the cell. By the forces that set off that motion, the phonons' mean energy is 75 meV, and so the Huang–Rhys factor is 14. That makes the band 0.67 eV wide at half its height in the cold, and 0.71 eV at 300 K. The two states' parabolas cross 1.2 eV up, which is the classical barrier to capture without light. Any error in HSE06's gap passes into these energies. Stiff modes rule the phonons' mean energy, so the Huang–Rhys factor is a lower bound. The hole is taken from its band's edge, though by this method it first traps itself in this crystal, by 0.83 eV, which would lower the zero-phonon line by as much. In our tests in GaN, this method's emission peaks were 0.15 to 0.9 eV too low.", "The closed shell at a charge of +1 came out unstable beside a stable open one, from whose structure it wasn't started. So a lower form or spin of it may have been missed, and its energy and levels aren't settled.", "These numbers aren't settled, and are only for information. With the Fermi level at the valence-band top, the formation energy came out at 0.02 eV at a charge of +1. Counted from the valence-band top, the runs put the level (+2/−1) at 3.90 eV.", "O₂ is taken as no richer than at 1000 K and 1 bar, and all else is at 0 K. With the Fermi level near enough to the valence-band top its energy is below zero, so it would form until it had pushed the Fermi level back.", "By this method, the last electron at a charge of −2 is bound hardly more deeply, if at all, than one that traps itself in the perfect crystal, which gains 0.61 eV with its self-interaction avoided. So it may belong or pass to the host, and that charge may not be stable. Its structure at a charge of +1 isn't described here, and may differ by bonds that are broken or made. Places off the site weren't searched at a charge of +3, and so small an ion may lie lower at one. Only the nearest neighbours are listed, so longer bonds may be left out. In such a compound of W, HSE06's gap may be too wide as well as too narrow, and the levels' depths err with it. The edges' error also passes into the formation energies of charged states, and of those with a shallow or localised carrier.", "Another form of this crystal is 4 meV per atom lower, so this one may be unstable to a distortion that this supercell can't hold.", "At some charges this defect may be lower with a carrier that traps itself beside it, since such a trap wasn't sought at every charge. So the values that this is likeliest to change aren't given, and the others are for the structures that were found."]}, "run_times": {"this_property": ["Our DFT code, r²SCAN single point, 9 runs: from 26 s (26 atoms, 36 k-points) to 62 s (78 atoms, 1 k-point, charged cell) on 4 vCPUs (Intel Xeon), summing to 6.3 min.", "Our DFT code, HSE06 single point with band energies (26 atoms, 3×3×3 k-mesh, bands at 1 k-point): 2.2 min on 16 vCPUs (AMD EPYC).", "Our DFT code, r²SCAN single point with band energies (26 atoms, 60 k-points, bands at 4 k-points): 65 s on 4 vCPUs (Intel Xeon Platinum 8259CL).", "Our DFT code, r²SCAN DFPT Γ-point phonons, permittivity and Born charges with their ground state (26 atoms, 36 k-points, further k-points of its own for the field's response): 6 s on one H100 GPU.", "pydefect, finite-size charge corrections, 39 runs: 2 to 4 s each on 4 vCPUs (AMD EPYC), summing to 1.7 min.", "Our DFT code, r²SCAN relaxation of a supercell's atoms, to compare its spins, 6 runs (78 atoms, 1 k-point): from 97 s (3 steps) to 14 min (spin-polarised, 6 steps) on 4 vCPUs (Intel Xeon), summing to 31 min.", "Its runs, timed or not, include those on the perfect crystal, and any on an element, but not those behind its hull of competing phases."]}}